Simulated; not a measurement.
{"formula": "Ti2RhAu", "space_group": "P4/mmm", "property": "a calculation that gave no result", "of": {"calculation": "magnetocrystalline anisotropy", "settings": {"functional": "r2SCAN", "self-consistent": false}}, "method": {"name": "magnetocrystalline anisotropy, for the crystal as relaxed in r²SCAN", "program": "dft"}, "notes": ["The remaining notes are on the crystal's structure and ground state.", "r²SCAN can give a metal moments that are too large, or that the real one lacks, and can choose the wrong order."], "structure": {"cell": {"a": 2.934, "c": 7.358}, "sites": [["Ti", "2g", 0, 0, 0.2313], ["Rh", "1c", 0.5, 0.5, 0], ["Au", "1d", 0.5, 0.5, 0.5]], "relaxed_in": "r²SCAN", "starting_structure": "a calculated one from the Alexandria database"}, "ground_state": {"method": "r²SCAN", "program": "dft", "energy_above_hull_meV_per_atom": 48, "magnetic_order": "antiferromagnetic"}, "notes_on_the_results": {"notes": ["The anisotropy is not settled, since the spins' response to spin–orbit coupling could not be solved."]}, "run_times": {"this_calculation": ["r²SCAN single point with force-theorem magnetic anisotropy, stopped by an error (8 atoms, 507 k-points, spin-polarised): 21 s on 16 vCPUs (AMD EPYC)."]}}